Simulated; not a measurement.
{"fragment": "CH2CC", "formula": "C3H2", "face": "η₂-CuAl(001)", "about": "Part of a network of reactions for the thermal atomic layer deposition of CuAl on itself. The slab was cut from the crystal at rev-vdW-DF2's lattice (a = 12.064, b = 4.085, c = 6.914 Å), and is 11.3 Å thick, with its lowest 70% of atoms held and Al and Cu outermost. That cell is monoclinic, with β = 124.9°. In rev-vdW-DF2 it had the lowest surface energy of 43 endings of 6 low-index faces that aren't polar, each in its smallest cell, at chemical potentials midway between those of the film's equilibria with its two neighbouring solids. In rev-vdW-DF2's tests of this slab with Cl, CO and an adatom, a finer k-mesh than the energies' moved an energy of adsorption by up to 0.02 eV (1.6%), a wider cell (where the site was the same) by 0.01 eV (1.1%), and more held layers by 0.05 eV (3.6%), where the percentages are of those energies' mean size. The film is taken to be this form of the crystal, though it may grow in another, or be amorphous.", "method": "Plane-wave PAW DFT. rev-vdW-DF2 made the structures and vibrations, from starts that learned potentials proposed, and r²SCAN+rVV10, optB88-vdW and RPBE are single points on those structures. optB88-vdW is close kin to rev-vdW-DF2, so their agreement shows little, and RPBE has no dispersion, so it binds large fragments too weakly. A star marks what is adsorbed. Each fragment is alone in its cell on a clean face, where a film that grows is crowded and rough. Energies are electronic, with no zero-point energy unless they say so. The slab is Al60Cu55, with its lowest 80 atoms held, in a cell of 1.23 nm² by 27.5 Å, with a dipole correction. Its k-mesh is 2×2 shifted for structures and 3×3 shifted for energies, which are extrapolated from a Gaussian smearing of 0.2 eV. Each energy had a search for lower electronic states. rev-vdW-DF2's also tested for a magnet, and the other methods have spin only where it found one. Free molecules and solids were relaxed in rev-vdW-DF2 too, in cells and meshes of their own, and each method has one cutoff for them and the slab. Atoms count as bonded within 1.22 times the sum of their covalent radii plus 0.1 Å, and hollows of different stacking aren't told apart. Wavenumbers are with the slab held still, so by the reduced mass the stretch of a bond to one of its atoms is too low, by up to about half where that atom is much the lighter.", "search": "The learned potential PET-MAD relaxed 112 starts, which were made by docking it at random sites. It then tried 64 changes to the lowest. Another learned potential relaxed 144 more starts. DFT relaxed 5 of the proposed structures.", "known_errors": ["Against 9 binding energies of H, O and small molecules on Ru, Rh and Ir, derived from measurements, the mean absolute error was 0.33 eV (29% of the mean size) in rev-vdW-DF2, 0.49 (43%) in r²SCAN+rVV10, 0.33 (29%) in optB88-vdW and 0.29 (25%) in RPBE. In rev-vdW-DF2, all of them were too strong. RPBE's error is mostly that of NH₃ and two alkanes, which it binds too weakly or not at all. In rev-vdW-DF2, 7 differences between them of over 0.2 eV (0.61 on average) were 25% off, and 100% had the right sign. So rev-vdW-DF2 missed our pass mark (0.2 eV and 25%, with differences under 50% off and 85% right in sign). Trends between faces are barely tested. No measured case had a halogen, a precursor or a large ligand, or was on Mo or a compound.", "A random 75 early fragments were searched again, about three times as hard and from another seed. In rev-vdW-DF2 that found a state over 0.1 eV lower (3% of a mean formation energy) in 6 of them, by at most 0.8 eV. The larger ones among them had had about 50 to 65 starts on PET-MAD, where later ones have 112."], "formation_energy_eV": {"reaction": "3 CH4(g) → CH2CC* + 5 H2(g)", "rev-vdW-DF2": 4.14, "r²SCAN+rVV10": 4.65, "optB88-vdW": 4.0, "RPBE": 5.06, "range": "1.06 eV, 24% of their mean size (0.65 eV without RPBE)", "signs": "agree"}, "in_rev-vdW-DF2": {"bonded": "C to 2 Al and 2 Cu; C to 2 Al; C to 1 Al", "bonds_to_the_slab_Å": {"C1–Cu(s)": [1.95, 2.24], "C1–Al(s)": [1.95, 2.43], "C2–Al(s)": [2.0, 2.54], "C3–Al(s)": [2.08]}, "own_bonds_Å": {"C1–C2": 1.38, "C2–C3": 1.44, "C3–H4": 1.1, "C3–H5": 1.1}, "bader_charge_e": -2.22, "bader_charges_e": {"C1": -1.1, "C2": -0.64, "C3": -0.52, "H4": 0.02, "H5": 0.02}, "work_function_eV": {"clean": 4.09, "with_it": 4.22}, "d_band_centre_of_the_bonded_atoms_when_clean_eV": -3.59, "largest_move_of_a_slab_atom_Å": 0.43, "poses_and_their_eV_above_it_on_the_structures_mesh": [["C to 2 Al; C to 1 Al (×2)", -0.05], ["C to 2 Al and 2 Cu; C to 2 Al; C to 1 Al", 0.0], ["C to 1 Al and 2 Cu; C to 2 Al; C to 1 Al", 0.06], ["C to 1 Al and 1 Cu; C to 1 Al (×2)", 0.16], ["C to 1 Al and 1 Cu; C to 1 Al", 0.22]], "structure_Å": "C1 0.00 0.00 0.89; C2 1.25 0.25 1.42; C3 1.65 1.48 2.06; H4 2.62 1.48 2.57; H5 0.86 1.99 2.63; Cu(s) 0.58 0.39 -1.24; Cu(s) -0.55 -1.59 -0.08; Al(s) 2.01 -1.23 0.31; Al(s) -1.63 0.87 0.26; Al(s) 1.83 2.41 0.22"}, "run_times": ["a search for a fragment's poses with the learned potential PET-MAD (120 atoms): 932 s on 16 vCPUs (Intel Xeon).", "relaxations with a learned potential, and not DFT (120 atoms): 13 s on one shared H100.", "rev-vdW-DF2 relaxation of a slab, 6 runs (115 to 120 atoms): 99 to 285 s each on 16 vCPUs (AMD EPYC, Intel Xeon).", "rev-vdW-DF2 single point on a slab, with a search for lower electronic states, 4 runs (115 to 120 atoms): 61 to 1,925 s each on 16 vCPUs (Intel Xeon).", "r²SCAN+rVV10 single point on a slab, with a search for lower electronic states, 2 runs (115 to 120 atoms): 171 to 286 s each on 16 vCPUs (AMD EPYC, Intel Xeon).", "optB88-vdW single point on a slab, with a search for lower electronic states, 2 runs (115 to 120 atoms): 124 to 266 s each on 16 vCPUs (Intel Xeon).", "RPBE single point on a slab, with a search for lower electronic states, 2 runs (115 to 120 atoms): 43 to 57 s each on 16 vCPUs (AMD EPYC, Intel Xeon).", "rev-vdW-DF2 force constants of an adsorbate by finite differences in the DFT code (120 atoms): 955 s on 16 vCPUs (AMD EPYC)."]}